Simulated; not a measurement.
{"material": "amorphous Ga₂O₃", "defect": "Cd in place of Ga", "method": "These results are calculated by density functional theory, in the hybrid HSE06 unless a key names another functional. The film is modelled by 6 periodic cells, with no surface, which were chosen from 8 for a low energy and a wide gap. First the learned potential PET-MAD-S 1.6 quenched them from the melt at about 50 K/ps, with springs to keep hot anions from pairing. r²SCAN then aged each by keeping whichever of over 100 local disturbances lowered it, and r²SCAN+rVV10 relaxed it to zero stress. Plain r²SCAN then relaxed its atoms once more. Each site is a random Ga atom of a cell. The film only relaxes about the defect, and isn't melted or annealed with it, so an impurity that was there during growth may be bonded otherwise. Our plane-wave PAW DFT code relaxed each charge at fixed volume and spin, first in r²SCAN (500 eV) from distorted starts and from the neighbouring charges' structures, and then in HSE06 (450 eV) from the best of those, at the k-point (¼, ¼, ¼), with Γ too for the band edges. Spin–orbit coupling and zero-point motion are left out. Charged cells have Kumagai and Oba's correction, and vertical levels that of Gake et al., both in our own code, with the film's dielectric constants from perturbation theory in r²SCAN, at Γ in one to three of its cells.", "known_error": "In our tests, mostly on vacancies, H and main-group guests in oxides and nitrides, a site's thermodynamic level in HSE06 moved by 0.05 eV in VASP at the same structures (root mean square), by 0.2 in a cell four times as large, and by 0.2 with 60% more starts, which moved a mean of six sites by 0.1. Most hardly moved, and a few by 1 eV or more. Those starts moved HSE06's vertical levels by 0.4 eV, and formation energies in both HSE06 and r²SCAN by 0.2, apart from two sites in Si₃N₄. Where we compared them, HSE06's gaps of such cells lay from about 1.5 eV under measured ones (SiO₂ and AlN) to about 1 over (Nb₂O₅), so whether a level near an edge is in a real film's gap isn't settled.", "check_against_measurements": "In HSE06, eleven vertical levels in amorphous oxides were 0.9 eV from measured absorption, photoemission and detrapping energies (root mean square), which misses our bar of 0.6, though an absorption also has the attraction that these leave out. The error in a change was 1.2 eV, against 2.1 for predicting none. HSE06's thermodynamic levels in two silicate glasses failed against redox potentials in melts: under 80% of pairs were in order, and changes were worse than predicting none. A melt compensates each charge and these cells don't, and the errors follow the defect's charge, by about 1 eV for each unit.", "definitions": "A level is the Fermi level at which two relaxed charges are equal in energy, whatever barrier lies between them. A vertical level keeps the atoms of its first charge, and has no attraction between electron and hole. Each method's edges are its own highest filled and lowest empty levels of the same cell with nothing added. They can be tail states, and they and the film's own traps can lie on the miscoordinated atoms that a fast quench leaves. U is the level at which a charge gains an electron less that at which it loses one. It is given only at sites where every carrier is on or beside the defect, and the spin on the Cd changes in both steps with no bond between anions made or broken, so its mean needn't be the difference of the mean levels. A carrier counts as spread if under about half of it lies in a sphere of 15 atoms' volume. So small a cell can't hold a shallow, hydrogen-like state. A state with no unpaired electron is spin-restricted. Each method has its own state of each charge, which is the lowest that it found, except that one with a spread carrier has to be 0.7 eV lower to count, and one with a carrier trapped elsewhere 0.5 eV. Charges that weren't tried can be lower, as the film itself can trap further carriers. A bond is any contact within 0.45 Å of the covalent radii's sum that no third atom bridges at over 80°. Formation energies have the Fermi level at the method's own valence edge, and exchange atoms with hcp Cd and α-Ga. They leave out what the glass itself gained, where undoing the defect shows a gain. If the Cd held all the change, its formal valence would be the charge plus 3. An atom's spin or share is that in its Voronoi cell.", "charges_tried": ["0", "−1"], "site": "3 of 6", "place_angstrom": [0.19, 9.32, 2.29], "bonds_of_the_Ga_that_was_there_in_r2scan": "O at 1.86, O at 1.89, O at 1.90, O at 1.93, O at 2.02 Å", "the_host_cells_atoms_by_number_of_bonds_in_r2scan": {"Ga": {"4": 22, "5": 18, "6": 2}, "O": {"2": 3, "3": 56, "4": 4}}, "structure_before_relaxing_made_from_the_r2scan_host": {"lattice_angstrom": [[10.806, -0.07, -0.035], [-0.07, 10.583, -0.112], [-0.035, -0.112, 10.745]], "positions_angstrom": {"Ga1": [9.25, 9.66, 7.67], "Ga2": [9.23, 6.94, 7.1], "Ga3": [9.33, 4.71, 9.43], "Ga4": [7.07, 9.95, 10.01], "Ga5": [5.19, 6.93, 9.35], "Ga6": [2.98, 9.05, 2.95], "Ga7": [3.52, 6.32, 3.69], "Ga8": [4.7, 2.98, 5.58], "Ga9": [5.3, 7.41, 1.64], "Ga10": [4.58, 8.32, 5.96], "Ga11": [6.98, 2.64, 0.25], "Ga12": [6.96, 1.22, 7.16], "Ga13": [1.47, 4.55, 2.58], "Ga14": [6.44, 6.15, 4.71], "Ga15": [2.56, 6.43, 0.53], "Ga16": [10.35, 1.29, 6.19], "Ga17": [8.07, 5.56, 0.99], "Ga18": [10.37, 1.89, 3.12], "Ga19": [6.03, 4.12, 8.46], "Ga20": [1.74, 10.31, -0.12], "Ga21": [2.32, 7.9, 8.3], "Ga22": [1.24, 3.4, 8.19], "Ga23": [3.61, 5.46, 6.91], "Ga24": [7.68, 8.98, 5.11], "Ga25": [8.5, 3.92, 6.48], "Ga26": [1.06, 5.81, 5.72], "Ga27": [9.66, 6.29, 3.71], "Ga28": [7.96, 0.65, 2.39], "Ga29": [4.7, 3.48, 2.39], "Ga30": [4.65, 10.1, 8.8], "Ga31": [5.39, 0.29, 4.36], "Ga32": [8.11, 8.37, 2.28], "Ga33": [7.47, 3.68, 3.42], "Ga34": [2.36, 1.11, 4.75], "Ga35": [1.15, 9.05, 5.66], "Ga36": [2.24, 0.47, 7.78], "Ga37": [9.81, 0.41, 0.25], "Ga38": [1.0, 3.13, 0.18], "Ga39": [4.85, 0.37, 1.41], "Ga40": [10.54, 7.56, 10.1], "Ga41": [3.93, 2.06, 10.05], "O42": [7.3, 3.02, 7.6], "O43": [4.03, 2.16, 1.29], "O44": [7.8, 7.31, 4.15], "O45": [8.97, 5.25, 7.72], "O46": [2.43, 10.4, 5.97], "O47": [5.88, 9.41, 5.22], "O48": [7.6, 4.71, 5.08], "O49": [1.52, 7.55, 6.65], "O50": [6.42, -0.01, 8.35], "O51": [4.71, 4.01, 7.12], "O52": [0.65, 1.14, 10.65], "O53": [0.64, 2.98, 2.08], "O54": [6.47, 5.82, 8.82], "O55": [2.88, 5.59, 5.24], "O56": [3.67, 0.01, 10.57], "O57": [6.49, 3.72, 1.75], "O58": [2.41, 3.07, 9.69], "O59": [0.94, 1.73, 7.51], "O60": [1.57, 7.26, 9.98], "O61": [0.52, 1.32, 4.57], "O62": [8.13, 8.39, 6.76], "O63": [10.63, 9.95, 6.46], "O64": [3.3, 4.61, 2.74], "O65": [6.13, 0.89, 2.8], "O66": [9.85, 7.72, 2.46], "O67": [3.65, 0.28, 3.68], "O68": [5.66, 8.67, 9.78], "O69": [8.1, 9.8, 3.56], "O70": [9.49, 6.14, 10.61], "O71": [8.54, 1.73, 0.84], "O72": [4.73, 9.13, 1.98], "O73": [5.32, 6.62, 6.1], "O74": [4.41, 6.54, 0.26], "O75": [7.93, 4.1, 10.45], "O76": [6.15, 0.88, 0.12], "O77": [3.61, 6.48, 8.43], "O78": [10.01, 7.96, 8.4], "O79": [10.68, 3.52, 9.43], "O80": [7.88, 9.71, 0.99], "O81": [1.64, 4.89, 7.27], "O82": [8.57, 0.55, 6.6], "O83": [5.33, 6.34, 3.2], "O84": [2.98, 2.71, 5.21], "O85": [10.66, 9.24, 0.26], "O86": [1.43, 5.0, 0.78], "O87": [1.9, 9.82, 1.63], "O88": [10.09, 0.29, 2.22], "O89": [3.86, 1.15, 8.33], "O90": [1.13, 9.03, 3.87], "O91": [0.55, 5.44, 3.86], "O92": [7.11, 7.12, 1.27], "O93": [5.56, 3.56, 4.05], "O94": [5.72, 1.45, 5.79], "O95": [3.53, 8.1, 4.49], "O96": [8.68, 5.05, 2.66], "O97": [2.68, 7.2, 2.23], "O98": [8.57, 2.17, 3.53], "O99": [9.99, 3.09, 6.06], "O100": [3.92, 8.87, 7.59], "O101": [8.78, 10.36, 9.31], "O102": [1.69, 9.66, 8.81], "O103": [5.48, 3.07, 9.85], "O104": [10.1, 6.5, 5.55], "Cd105": [0.19, 9.32, 2.29]}}, "gap_in_hse06_ev": 3.79, "gap_in_r2scan_ev": 2.62, "levels": [{"charges": "0/−1", "above_valence_edge_in_hse06_ev": 1.31, "below_conduction_edge_in_hse06_ev": 2.48, "above_valence_edge_in_r2scan_ev": 0.8, "notes_on_hse06": ["Here the spin changes on the atoms beside the Cd, and hardly on the Cd itself."]}], "vertical_levels": [{"from_charge": "0", "to_charge": "−1", "above_valence_edge_in_hse06_ev": 2.75, "below_conduction_edge_in_hse06_ev": 1.04}, {"from_charge": "−1", "to_charge": "0", "above_valence_edge_in_hse06_ev": 0.51, "below_conduction_edge_in_hse06_ev": 3.28}], "states_in_hse06": [{"charge": "0", "unpaired_electrons": 1, "carriers": "on or beside the defect", "lowest_of_the_charges_tried_at_fermi_levels": "below 1.31 eV", "formation_energy_in_r2scan_ev": 4.17, "bonds_of_the_added_Cd": "O at 2.03, O at 2.13, O at 2.14, O at 2.24, O at 2.35 Å", "atoms_with_most_spin": [{"atom": "O87", "spin": 0.67, "from_the_added_atom_angstrom": 2.3, "bonds": "Ga at 1.89, Ga at 1.95, Cd at 2.35 Å"}, {"atom": "O56", "spin": 0.2, "from_the_added_atom_angstrom": 4.5, "bonds": "Ga at 1.91, Ga at 1.96, Ga at 2.04 Å"}], "unpaired_electrons_tried_in_either_method": [1], "starts": {"HSE06": 3, "r²SCAN": 10}, "largest_force_ev_per_angstrom": 0.019, "relaxed_positions_of_atoms_that_moved_over_0.15_angstrom": {"Ga27": [9.56, 6.17, 3.76], "O56": [3.6, -0.29, 10.68], "O66": [9.67, 7.41, 2.39], "O71": [8.42, 1.71, 0.71], "O85": [10.76, 9.31, 0.17], "O87": [2.15, 9.97, 1.6], "O88": [10.0, 0.47, 2.11], "O89": [3.84, 1.11, 8.55], "O90": [1.4, 9.14, 3.96], "Cd105": [0.07, 9.25, 2.43]}}, {"charge": "−1", "unpaired_electrons": 0, "lowest_of_the_charges_tried_at_fermi_levels": "above 1.31 eV", "formation_energy_in_r2scan_ev": 4.97, "correction_included_in_hse06_ev": 0.04, "bonds_of_the_added_Cd": "O at 2.06, O at 2.12, O at 2.19, O at 2.24, O at 2.29 Å", "unpaired_electrons_tried_in_either_method": [0], "starts": {"HSE06": 2, "r²SCAN": 7}, "largest_force_ev_per_angstrom": 0.017, "relaxed_positions_of_atoms_that_moved_over_0.15_angstrom": {"O66": [9.68, 7.42, 2.36], "O85": [10.74, 9.33, 0.13], "O87": [2.08, 9.96, 1.66], "O88": [9.97, 0.48, 2.12], "O90": [1.33, 8.79, 4.01], "O95": [3.75, 8.08, 4.43], "Cd105": [0.09, 9.31, 2.45]}}]}